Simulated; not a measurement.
{"material": "amorphous Ti₀.₉Al₀.₁O₁.₉₅ on Si", "family": "amorphous insulators on silicon, germanium and other cubic channels", "design": {"channel": "Si", "host": "Ti", "guest": "Al", "share": 0.1, "nitrogen": 0}, "what": "one cell of amorphous Ti₀.₉Al₀.₁O₁.₉₅", "formula": "Al4Ti32O70", "method": "Quenched from the melt with the learned potential PET-MAD, which also gave the vibrations, and relaxed with its cell in r²SCAN (our DFT code). The gap with vibrations is from one snapshot, so its difference from the gap at rest is noisy. A gap is at Γ. It passes over one filled level for every 20 anions, and up to as many empty ones that are spread over fewer than ten atoms. The number of empty levels that are passed over is 0 in r²SCAN, 0 in HSE06, and in dielectric-dependent PBE0 0 at rest and 1 in the snapshot. So those four gaps may not all end on the same level. With no empty level passed over in each, and the same filled ones, the gaps would be 3.33, 4.56, 5.13 and 4.72 eV. Our DFT code is version 0.2.0, and VASP is version 6.6.1, in our patched build r10. PET-MAD gives forces in two ways, as the gradient of its energy and by a quicker direct prediction, which needn't agree with it. This cell was quenched with the gradient, and the glasses in the method's own check against measurements with the direct forces. The optical permittivity is from r²SCAN in VASP.", "check_against_measurements": {"summary": "This method failed its check, against internal photoemission from one group on 12 channels and photoemission from seven groups on silicon. Between channels, a change in the insulator's conduction edge over the channel's valence edge was 0.68 eV off (root mean square), where 0.5 was allowed and predicting no change gives 0.70. A change of insulator was 0.69 eV off for electrons, against 0.64, and 0.87 for holes, against 0.92. Without silica, both were about twice as far off as predicting no change. Against internal photoemission, the conduction edges of insulators other than silica lay 0.5 eV too low on silicon, on average, and 0.5 eV too high on germanium. Barriers for holes were 0.7 eV too high on average, and Al₂O₃'s and HfO₂'s on silicon 0.9 to 2.3 eV too high. Nine of the alloy channels weren't compared, SiGe among them. The channel's gap, which the barrier for electrons subtracts, is unchecked, as are the density, the permittivity and the bonds.", "properties": {}}, "caveats": ["By our own rule, a cell is partly crystallised if its cations' strongest Bragg peak is over half a perfect crystal's. Glassy ones have 0.15 to 0.4 of it, and some lie between.", "The hybrid's gaps of these glasses can miss those of real films by about 2 eV either way. Silica's is 9.9 eV against a measured 8.9 (Afanas'ev and Stesmans, 2000)."], "quench_ps": 14.4, "partly_crystallised": false, "density_g_cm3": 3.2, "optical_permittivity_zz": 4.34, "gap_ev": {"r2scan": 3.325, "hse06": 4.557, "dielectric_dependent_pbe0": 5.133, "dielectric_dependent_pbe0_with_vibrations": 4.782}, "cations": {"Al": {"anions_around": 4.25, "median_bond_angstrom": 1.785}, "Ti": {"anions_around": 5.094, "median_bond_angstrom": 1.891}}, "largest_force_left_ev_angstrom": 0.041, "structure_from_learned_potential": {"lattice_angstrom": [[11.287, 0.0, 0.0], [0.0, 11.287, 0.0], [0.0, 0.0, 11.287]], "sites_fractional": [["O", 0.2662, 0.003, 0.6342], ["O", 0.6882, 0.7164, 0.6062], ["O", 0.4228, 0.5458, 0.9754], ["O", 0.869, 0.3721, 0.1871], ["O", 0.1109, 0.9847, 0.3119], ["O", 0.3088, 0.8794, 0.4176], ["Ti", 0.3403, 0.8546, 0.1093], ["Ti", 0.2088, 0.8536, 0.6251], ["Ti", 0.5349, 0.7777, 0.6648], ["O", 0.3816, 0.611, 0.4063], ["Ti", 0.3203, 0.1432, 0.6927], ["O", 0.7027, 0.956, 0.2531], ["O", 0.7019, 0.8009, 0.9867], ["Ti", 0.1214, 0.6609, 0.1788], ["Ti", 0.7184, 0.0602, 0.3825], ["O", 0.2057, 0.5373, 0.114], ["Ti", 0.3923, 0.0007, 0.336], ["O", 0.4645, 0.4434, 0.2041], ["O", 0.0602, 0.3525, 0.0291], ["O", 0.2407, 0.7717, 0.212], ["Ti", 0.8104, 0.0898, 0.682], ["Ti", 0.0184, 0.0485, 0.4601], ["Ti", 0.4813, 0.7527, 0.3803], ["O", 0.9718, 0.6121, 0.639], ["O", 0.7375, 0.4589, 0.3588], ["O", 0.276, 0.3813, 0.3827], ["Ti", 0.7223, 0.6236, 0.481], ["O", 0.3282, 0.0027, 0.1712], ["O", 0.3555, 0.7669, 0.6607], ["O", 0.939, 0.0548, 0.6092], ["Al", 0.5859, 0.2502, 0.7024], ["O", 0.4692, 0.2922, 0.9892], ["O", 0.2805, 0.52, 0.693], ["O", 0.6433, 0.5589, 0.0387], ["Ti", 0.6051, 0.2076, 0.9795], ["O", 0.4944, 0.6014, 0.6045], ["Ti", 0.846, 0.859, 0.8983], ["O", 0.7034, 0.2152, 0.356], ["O", 0.8304, 0.9763, 0.0318], ["Al", 0.1747, 0.4053, 0.7062], ["O", 0.8742, 0.2176, 0.7727], ["O", 0.3023, 0.1332, 0.342], ["O", 0.8849, 0.2063, 0.0086], ["Ti", 0.0445, 0.5933, 0.4987], ["Ti", 0.5174, 0.434, 0.0551], ["Ti", 0.979, 0.0707, 0.9863], ["Al", 0.5478, 0.0084, 0.5705], ["O", 0.7051, 0.0287, 0.5514], ["O", 0.7017, 0.2521, 0.5976], ["O", 0.8761, 0.4518, 0.9346], ["Ti", 0.1136, 0.7846, 0.9141], ["O", 0.0252, 0.4655, 0.3573], ["Ti", 0.1552, 0.8423, 0.367], ["Ti", 0.1245, 0.3388, 0.4175], ["O", 0.5643, 0.6781, 0.8072], ["O", 0.0485, 0.7364, 0.0674], ["O", 0.0283, 0.4213, 0.7742], ["O", 0.078, 0.1969, 0.4777], ["O", 0.8532, 0.5886, 0.1621], ["O", 0.526, 0.0496, 0.4133], ["O", 0.6941, 0.4835, 0.565], ["O", 0.4673, 0.8514, 0.2559], ["Ti", 0.7913, 0.4681, 0.0649], ["Ti", 0.6151, 0.5334, 0.7025], ["O", 0.6716, 0.3429, 0.053], ["O", 0.881, 0.0521, 0.382], ["O", 0.471, 0.7903, 0.0326], ["O", 0.051, 0.0966, 0.1208], ["O", 0.5978, 0.0643, 0.0564], ["O", 0.0837, 0.8946, 0.5103], ["Ti", 0.8759, 0.5096, 0.2992], ["Ti", 0.4121, 0.4534, 0.3557], ["O", 0.7662, 0.5501, 0.7704], ["O", 0.3208, 0.1407, 0.8481], ["O", 0.4822, 0.1481, 0.6378], ["O", 0.5203, 0.847, 0.5054], ["O", 0.5456, 0.9256, 0.7081], ["O", 0.1007, 0.2617, 0.2627], ["Ti", 0.6876, 0.9406, 0.0973], ["O", 0.2563, 0.208, 0.0857], ["O", 0.6406, 0.1782, 0.829], ["Ti", 0.2574, 0.5177, 0.9606], ["O", 0.2369, 0.3781, 0.8769], ["Ti", 0.9619, 0.3023, 0.874], ["O", 0.2347, 0.2701, 0.6568], ["O", 0.1324, 0.8245, 0.7541], ["O", 0.6197, 0.6757, 0.3651], ["O", 0.0025, 0.9218, 0.9153], ["O", 0.5147, 0.3691, 0.4459], ["Ti", 0.9185, 0.5674, 0.7877], ["Ti", 0.6705, 0.3385, 0.4598], ["Ti", 0.2047, 0.1299, 0.2091], ["Ti", 0.3311, 0.6199, 0.5889], ["O", 0.8003, 0.9566, 0.784], ["Al", 0.2277, 0.2298, 0.9344], ["O", 0.1819, 0.6903, 0.5294], ["O", 0.1748, 0.6306, 0.89], ["O", 0.0797, 0.174, 0.8907], ["O", 0.2394, 0.8573, 0.9839], ["O", 0.8781, 0.6254, 0.4301], ["O", 0.1125, 0.4477, 0.5521], ["Ti", 0.9901, 0.2731, 0.1369], ["O", 0.9245, 0.7147, 0.8626], ["Ti", 0.5739, 0.6916, 0.966], ["O", 0.5536, 0.396, 0.7456], ["O", 0.0671, 0.6982, 0.3321]]}, "structure_after_r2scan": {"lattice_angstrom": [[11.379, 0.066, 0.186], [0.066, 10.938, 0.159], [0.186, 0.159, 11.514]], "sites_fractional": [["O", 0.2765, 0.9976, 0.627], ["O", 0.6797, 0.7078, 0.6038], ["O", 0.3892, 0.5082, 0.9781], ["O", 0.8655, 0.3742, 0.1824], ["O", 0.1297, 0.0063, 0.3231], ["O", 0.3336, 0.8958, 0.4003], ["Ti", 0.3347, 0.8405, 0.1118], ["Ti", 0.2041, 0.8509, 0.6397], ["Ti", 0.5259, 0.7747, 0.6649], ["O", 0.3934, 0.6143, 0.4066], ["Ti", 0.3245, 0.1371, 0.6872], ["O", 0.7217, 0.9469, 0.2615], ["O", 0.7018, 0.8048, 0.994], ["Ti", 0.1203, 0.6465, 0.2047], ["Ti", 0.7353, 0.0506, 0.3884], ["O", 0.2213, 0.5379, 0.138], ["Ti", 0.4168, 0.0119, 0.3136], ["O", 0.4643, 0.4362, 0.2046], ["O", 0.075, 0.3882, 0.0286], ["O", 0.246, 0.7667, 0.2294], ["Ti", 0.8067, 0.0956, 0.6791], ["Ti", 0.0266, 0.0647, 0.461], ["Ti", 0.4908, 0.7593, 0.3742], ["O", 0.9698, 0.648, 0.6459], ["O", 0.7495, 0.4539, 0.3694], ["O", 0.2741, 0.3944, 0.3908], ["Ti", 0.7243, 0.618, 0.4817], ["O", 0.3258, 0.9956, 0.1618], ["O", 0.3514, 0.762, 0.6649], ["O", 0.9378, 0.0784, 0.6052], ["Al", 0.5857, 0.2398, 0.7114], ["O", 0.4638, 0.2708, 0.9903], ["O", 0.2527, 0.513, 0.6595], ["O", 0.6248, 0.5443, 0.0187], ["Ti", 0.5989, 0.1894, 0.9822], ["O", 0.4876, 0.5881, 0.6171], ["Ti", 0.8463, 0.8653, 0.9056], ["O", 0.7202, 0.2122, 0.3682], ["O", 0.8186, 0.992, 0.0315], ["Al", 0.1796, 0.3931, 0.7289], ["O", 0.8665, 0.2164, 0.783], ["O", 0.3295, 0.1534, 0.3109], ["O", 0.8967, 0.2244, 0.0166], ["Ti", 0.0302, 0.6368, 0.4998], ["Ti", 0.4995, 0.4227, 0.0496], ["Ti", 0.9774, 0.0738, 0.0032], ["Al", 0.5503, 0.0066, 0.5618], ["O", 0.7099, 0.0161, 0.5492], ["O", 0.7066, 0.2396, 0.6097], ["O", 0.8704, 0.4506, 0.9328], ["Ti", 0.1054, 0.7709, 0.9318], ["O", 0.0319, 0.5013, 0.2781], ["Ti", 0.1738, 0.8546, 0.3776], ["Ti", 0.1185, 0.3656, 0.3893], ["O", 0.5639, 0.6786, 0.8071], ["O", 0.0461, 0.7151, 0.0902], ["O", 0.0268, 0.423, 0.7669], ["O", 0.0743, 0.2248, 0.4627], ["O", 0.8047, 0.5893, 0.1526], ["O", 0.5385, 0.0507, 0.4065], ["O", 0.6944, 0.4746, 0.5713], ["O", 0.4925, 0.8572, 0.2428], ["Ti", 0.7759, 0.453, 0.0589], ["Ti", 0.618, 0.531, 0.707], ["O", 0.6663, 0.3238, 0.0499], ["O", 0.8961, 0.0437, 0.3836], ["O", 0.4611, 0.7638, 0.0336], ["O", 0.0503, 0.1031, 0.1295], ["O", 0.5844, 0.054, 0.0823], ["O", 0.0938, 0.9132, 0.5188], ["Ti", 0.8681, 0.5219, 0.2787], ["Ti", 0.4178, 0.451, 0.3543], ["O", 0.7712, 0.5546, 0.7655], ["O", 0.3231, 0.1182, 0.8398], ["O", 0.4859, 0.1507, 0.6315], ["O", 0.5221, 0.8423, 0.5053], ["O", 0.54, 0.9258, 0.7022], ["O", 0.1133, 0.2759, 0.2489], ["Ti", 0.688, 0.9357, 0.1139], ["O", 0.2507, 0.2072, 0.0709], ["O", 0.6341, 0.156, 0.833], ["Ti", 0.2221, 0.4906, 0.9855], ["O", 0.2367, 0.3636, 0.8697], ["Ti", 0.9547, 0.3012, 0.8697], ["O", 0.224, 0.2598, 0.6597], ["O", 0.1326, 0.8231, 0.7736], ["O", 0.6266, 0.6736, 0.3672], ["O", 0.0003, 0.9182, 0.939], ["O", 0.522, 0.3672, 0.4426], ["Ti", 0.92, 0.5754, 0.7859], ["Ti", 0.6763, 0.3346, 0.4663], ["Ti", 0.2153, 0.1314, 0.2041], ["Ti", 0.3334, 0.6191, 0.5792], ["O", 0.8087, 0.9544, 0.7833], ["Al", 0.2302, 0.2102, 0.9222], ["O", 0.1923, 0.7144, 0.5247], ["O", 0.1571, 0.6101, 0.9013], ["O", 0.077, 0.172, 0.8959], ["O", 0.2318, 0.8402, 0.9955], ["O", 0.8772, 0.632, 0.4223], ["O", 0.0672, 0.4796, 0.4991], ["Ti", 0.0042, 0.2946, 0.1322], ["O", 0.9233, 0.7144, 0.8771], ["Ti", 0.5821, 0.6967, 0.9615], ["O", 0.5595, 0.389, 0.7571], ["O", 0.0664, 0.7298, 0.3502]]}, "run_times": ["r²SCAN and HSE06 on the channel's crystal in our DFT code (8 atoms): 26 s on 16 vCPUs (Intel Xeon).", "melt and quench of the insulator on the channel with PET-MAD, 10 runs (222 atoms): 589 to 4,146 s each on 16 vCPUs (AMD EPYC, Intel Xeon).", "r²SCAN relaxation of the stack in our DFT code, 10 runs (222 atoms): 184 to 561 s each on 16 vCPUs (AMD EPYC, Intel Xeon).", "melt, quench and vibrations of the glass with PET-MAD, on its energy's gradient, 6 runs (106 atoms): 1,972 to 2,192 s each on 4 vCPUs (Intel Xeon).", "r²SCAN relaxation of the glass in our DFT code, 6 runs (106 atoms): 150 to 600 s each on 16 vCPUs (AMD EPYC).", "levels of the glass in our DFT code, once with HSE06 and twice with dielectric-dependent PBE0, 6 runs (106 atoms): 259 to 404 s each on 16 vCPUs (AMD EPYC)."]}